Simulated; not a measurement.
{"formula": "Mn3O4", "space_group": "I4_1/amd", "property": "the elastic constants, and the bulk, shear and Young's moduli, in a hybrid", "method": {"name": "small strains in a hybrid, starting from the crystal as relaxed in PBE0", "program": "dft", "run_in": "PBE0", "as_run": ["The DFT code strained the relaxed crystal in PBE0. Its stresses aren't corrected for its coarse k-mesh, since r²SCAN may not hold this insulator's state."], "by_quantity": ["bulk modulus: PBE0, Hill's mean"], "in_general": "The crystal is strained slightly along each independent direction, in the hybrid that relaxed it and its own magnetic order. Each cell's atoms are relaxed on a coarse k-mesh, and r²SCAN's change of stress on a fine one corrects for that, except in a magnetic or correlated insulator, or where a strain nearly closes r²SCAN's gap. The moduli are Hill's means at 0 K. The DFT code relaxes the crystal and each strained cell's atoms, and gives the stresses. Our own scripts combine them and fit the constants."}, "notes": ["The DFT code strained the relaxed crystal in PBE0. Its stresses aren't corrected for its coarse k-mesh, since r²SCAN may not hold this insulator's state."], "values": {"bulk_modulus_in_GPa": 141, "shear_modulus_in_GPa": 53, "Young's_modulus_in_GPa": 141}, "structure": {"origin_choice": 2, "cell": {"a": 5.744, "c": 9.525}, "sites": [["Mn", "4a", 0, 0.75, 0.125], ["Mn", "8d", 0, 0, 0.5], ["O", "16h", 0, 0.029, 0.2575]], "relaxed_in": "PBE0", "starting_structure": "a measured one from the Crystallography Open Database"}, "notes_on_the_results": {"notes": ["Elastic constants in GPa (atoms relaxed under strains of about 1%, x along a and y in the plane of a and b, averaged over magnetic domains): C₁₁ = 286, C₁₂ = 82.5, C₁₃ = 102, C₃₃ = 162, C₄₄ = 56.4, C₆₆ = 27.6.", "A polycrystal, by Hill's mean: bulk modulus 141 GPa, shear modulus 53.0 GPa, Young's modulus 141 GPa, Poisson's ratio 0.33."]}, "run_times": {"this_calculation": ["PBE0 relaxation in a fixed cell for the elastic constants, 7 runs (14 atoms, 32 k-points, spin-polarised): from 2.3 min (2 steps) to 9.1 min (7 steps) on 16 vCPUs (AMD EPYC), summing to 46 min."]}}